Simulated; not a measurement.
{"formula": "YZn11Si", "space_group": "C2/m", "property": "plasma frequency and Fermi velocity", "method": {"name": "r²SCAN", "program": "The DFT code and BoltzTraP2 26.3.1", "known_error": "In our tests on 28 metals, its plasma frequencies missed the measured ones by 13% in the median and were mostly too high, most of all in the magnets Fe and FeSn, at 1.7 and 2.6 times the measured."}, "notes": ["BoltzTraP2 interpolated the bands from 2390 irreducible k-points. The sums over the Fermi surface are at 300 K, without spin–orbit coupling. The plasma frequency is Drude's, unscreened. All electrons are taken to have one mean free path λ, which isn't calculated. Correlations that make electrons heavier are left out."], "values": {"plasma_frequency_eV": 5.12, "rms_fermi_velocity_1e5_m_per_s": 8.14, "resistivity_times_mean_free_path_1e-16_ohm_m2": 16.7, "lowest_plasma_frequency_eV": 4.5, "highest_plasma_frequency_eV": 5.96, "resistivity_times_mean_free_path_along_best_axis_1e-16_ohm_m2": 13.3, "resistivity_times_mean_free_path_along_worst_axis_1e-16_ohm_m2": 19.7}, "structure": {"cell": {"a": 5.211, "b": 12.357, "c": 6.654, "beta": 112.89}, "sites": [["Y", "2a", 0, 0, 0], ["Zn", "2d", 0, 0.5, 0.5], ["Zn", "4e", 0.25, 0.25, 0], ["Zn", "8j", 0.1068, 0.3905, 0.2182], ["Zn", "8j", 0.184, 0.1782, 0.3548], ["Si", "2c", 0, 0, 0.5]], "relaxed_in": "r²SCAN", "starting_structure": "a calculated one from the Alexandria database"}, "ground_state": {"method": "r²SCAN", "program": "dft", "energy_above_hull_meV_per_atom": 74, "magnetic_order": "none"}, "notes_on_the_results": {"notes": ["The plasma frequency is 5.96 eV along a, 4.79 normal to the ab plane and 4.50 along b, with a root mean square of 5.12. On their own k-mesh, these sums have 0.23 states per eV and atom at the Fermi level.", "The resistivity times λ is 13.3 × 10⁻¹⁶ Ω m² at 2° from a, 18.7 at 2° from the normal to the ab plane and 19.7 along b, with a harmonic mean of 16.7."]}, "run_times": {"this_property": ["r²SCAN single point with band energies, 7 runs (13 atoms, 240 k-points): from 17 s (bands at 125 k-points) to 65 s (bands at 2,390 k-points) on 16 vCPUs (AMD EPYC), summing to 3.2 min.", "BoltzTraP2, band interpolation and Boltzmann transport, 4 runs (13 atoms, 5 bands): from 6 s (125 irreducible k-points) to 36 s (2,390 irreducible k-points) on 4 vCPUs (AMD EPYC), summing to 60 s.", "Together these used 56 vCPU-minutes."]}}